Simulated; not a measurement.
{"formula": "Mn2Pd3Au4", "space_group": "C2/m", "property": "relaxed structure and formation energy", "method": {"name": "r²SCAN", "program": "our DFT code", "known_error": "On magnetic metals in our tests, it missed measured formation enthalpies by 0.08 eV per atom and volumes by 2% on average. Its competing phases and elements may have used any of our builds. Put on one zero, their energies agreed within 0.13 meV per atom in nine of ten, but about one magnetic run in fifty ended in another state."}, "notes": ["A learned potential took the relaxation's first steps, and DFT finished it. No distortion of lower symmetry was looked for, except any that an order of spins or orbitals brings, so the crystal may be unstable against one.", "The values with spin–orbit coupling rest on a further run, with no atom moved and the spins started along c. All the others leave it out. In our tests on six compounds, our DFT code and VASP differed by 0.01 eV per atom on average in the coupling's effect on the formation energy.", "The hull is built from a list of measured and predicted phases of these elements, in the same method. Most of those were relaxed by a learned potential and then loosely by DFT, which in a few left the potential's cell as it was.", "In our tests the cohesive energies of 22 transition metals missed by 0.4 eV per atom on average, and a compound carries its elements' errors in proportion.", "The states at the Fermi level are averaged over about 0.1 eV.", "A label such as Pd1 counts that element's sites, in the structure's order.", "The formation energy is relative to antiferromagnetic δ-Mn (lower in r²SCAN than its usual form), fcc Pd (ferromagnetic in r²SCAN, unlike the real metal; the moments lower that metal by about 10 meV per Pd atom) and fcc Au.", "Our list of phases has no other structure of this formula, so none was compared.", "r²SCAN can give a metal moments that are too large, or that the real one lacks, and can choose the wrong order."], "values": {"formation_energy_eV_per_atom": -0.325, "energy_above_hull_meV_per_atom": 29, "cohesive_energy_eV_per_atom": 3.93, "band_gap_eV": 0.0, "states_at_fermi_level_per_eV_per_atom": 0.3, "unenhanced_sommerfeld_coefficient_mJ_per_K2_per_mol_of_atoms": 0.71, "density_g_per_cm3": 13.99, "volume_Å3_per_atom": 16.05, "magnetic_order": "antiferromagnetic", "kind_of_order_is_decided_in_this_method": true, "net_moment_μB_per_formula_unit": 0.0, "formation_energy_with_spin_orbit_eV_per_atom": -0.335, "band_gap_with_spin_orbit_eV": 0.0, "states_at_fermi_level_with_spin_orbit_per_eV_per_atom": 0.31, "dimensions_of_bonding": 3, "is_polar": false, "nearest_neighbours_Å": {"Mn–Pd": 2.78, "Pd–Au": 2.8, "Au–Au": 2.81}, "neighbours": {"Mn": "5 Pd (3 at 2.78 and 2 at 2.86 Å) and 7 Au (2 at 2.81, 1 at 2.84 and 4 at 2.86 Å) [cuboctahedron]", "Pd1": "8 Au (2 at 2.81, 4 at 2.83 and 2 at 2.84 Å) and 4 Mn at 2.86 Å [cuboctahedron]", "Pd2": "3 Mn at 2.78 Å, 6 Au at 2.80 to 2.86 Å and 3 Pd (2 at 2.83 and 1 at 2.87 Å) [cuboctahedron]", "Au1": "6 Pd at 2.80 to 2.86 Å, 3 Mn (2 at 2.81 and 1 at 2.84 Å) and 3 Au (2 at 2.84 and 1 at 2.85 Å) [cuboctahedron]", "Au2": "4 Au (2 at 2.81 and 2 at 2.84 Å), 4 Pd (2 at 2.83 and 2 at 2.84 Å) and 4 Mn at 2.86 Å [cuboctahedron]"}, "lowest_mixture_of_other_formulas": [{"formula": "Mn2Pd3Au3", "space_group": "Cmmm", "share_of_atoms": 0.667, "formation_energy_eV_per_atom": -0.396, "structure_is_from": "our own calculations"}, {"formula": "MnPd2Au5", "space_group": "Pbam", "share_of_atoms": 0.222, "formation_energy_eV_per_atom": -0.232, "structure_is_from": "OQMD"}, {"formula": "MnPdAu2", "space_group": "I-4m2", "share_of_atoms": 0.111, "formation_energy_eV_per_atom": -0.345, "structure_is_from": "OQMD"}], "energy_above_that_mixture_meV_per_atom": 29}, "structure": {"cell": {"a": 8.999, "b": 4.005, "c": 8.471, "beta": 108.89}, "sites": [["Mn", "4i", 0.3301, 0, 0.7707], ["Pd", "2a", 0, 0, 0], ["Pd", "4i", 0.3315, 0, 0.4434], ["Au", "4i", 0.0027, 0, 0.333], ["Au", "4i", 0.334, 0, 0.1093]], "relaxed_in": "r²SCAN", "before_relaxation": {"source": "a calculated one from the Alexandria database", "space_group": "C2/m", "cell": {"a": 9.091, "b": 4.032, "c": 8.531, "beta": 109.26}, "sites": [["Mn", "4i", 0.3298, 0, 0.7702], ["Pd", "2a", 0, 0, 0], ["Pd", "4i", 0.3316, 0, 0.443], ["Au", "4i", 0.003, 0, 0.3327], ["Au", "4i", 0.3341, 0, 0.1096]]}}, "repeats": [{"of": "relaxation and ground state", "report": ["VASP relaxed Mn₂Pd₃Au₄ again in r²SCAN, from our DFT code's structure but with its own starting spins, with VASP's own PAW files and energies of the elements. Our DFT code's values are in brackets.", "It has space group C2/m, with a = 9.003 Å (8.999 Å), b = 4.011 Å (4.005 Å), c = 8.469 Å (8.471 Å), β = 108.97° (108.89°), and no atom shifted by more than 0.003 Å within the cell.", "Formation energy: −0.323 eV per atom (−0.325).", "Volume: 16.07 Å³ per atom (16.05).", "Gap: 0.00 eV (0.00).", "Net moment: 0.00 μB per formula unit (0.00).", "Largest site moment: 4.27 μB (4.26).", "Magnetism: antiferromagnetic, with no net moment. Spins are parallel out to 4.09 Å, and opposed in all of the Mn–Mn pairs at 4.78 Å and in none at 4.93 Å. The spins form (001) layers 3.7 to 4.3 Å apart, two up and two down. The moments within atomic spheres, whose radii are about 0.4 of each atom's shortest bond and so grow with it, are Mn ±4.27, Pd1 ±0.07, Au1 ±0.05, Au2 ±0.06 μB.", "This is the lowest state found from 12 collinear starts. On the structure relaxed from parallel spins, rougher runs with fewer k-points give the states these energies in meV per Mn, by the share of Mn–Mn pairs that are opposed: this order (none at 4.03 Å, none at 4.09 Å, all at 4.77 Å and none at 4.93 Å), −30; none at 4.03 Å, none at 4.09 Å, all at 4.77 Å and all at 4.93 Å, −14.9; none at 4.03 Å, none at 4.09 Å, none at 4.77 Å and all at 4.93 Å, −5.6; parallel, 0; all at 4.03 Å, none at 4.09 Å, half at 4.77 Å and half at 4.93 Å, +19.8. With each relaxed and with the full k-points, this state lies 27 meV per Mn below parallel spins. The list leaves out further states, from +7.7 up."], "run_times": {"this_calculation": ["The learned potential PET-OMat, finite-difference Hessian to precondition DFT's relaxation, 3 runs: from 10 s to 12 s (both of those: 9 atoms) on 4 vCPUs (AMD EPYC), summing to 32 s."]}}], "notes_on_the_results": {"notes": ["Its electrons could fill whole bands, but these overlap the next by at least 1.47 eV."]}, "run_times": {"relaxation_and_ground_state": ["The learned potential PET-OMat, first guess at the structure, which DFT may not use (9 atoms): 8 s on 4 vCPUs (AMD EPYC).", "Our DFT code, r²SCAN single point (9 atoms, 72 k-points, spin-polarised): 13 s on 4 vCPUs (AMD EPYC).", "Our DFT code, r²SCAN single point, 16 runs (spin-polarised): from 6 s (9 atoms, 320 k-points, light settings) to 72 s (18 atoms, 400 k-points) on 16 vCPUs (AMD EPYC), summing to 7.3 min.", "Our DFT code, r²SCAN relaxation, 3 runs (spin-polarised, 4 steps): from 20 s (9 atoms, 288 k-points) to 56 s (18 atoms, 400 k-points) on 16 vCPUs (AMD EPYC), summing to 1.9 min.", "Our DFT code, r²SCAN single point with band energies (18 atoms, 400 k-points, bands at 232 k-points, spin-polarised): 90 s on 16 vCPUs (AMD EPYC).", "Our DFT code, r²SCAN single point with density of states (18 atoms, 98 k-points, 784-point k-mesh for the density of states, spin-polarised): 61 s on 16 vCPUs (AMD EPYC).", "Our DFT code, r²SCAN+SOC single point with density of states (18 atoms, 98 k-points, 784-point k-mesh for the density of states): 3.6 min on 16 vCPUs (AMD EPYC).", "Together these used 4.1 vCPU-hours."]}}